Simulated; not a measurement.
{"series": "Responses to fields and strains: Wurtzites with 8 B on cation sites, in a cell of 48 formula units, as a film at -2% strain", "what_changes": "the host", "about": "These values are gathered from the members' own records, and the series may have further members that aren't given here. A pair of members is compared in the methods that have both. The methods disagree on it if two put it in opposite orders, each by more than any stated margin, and it's otherwise too close to tell if one is within that margin. Signs are counted likewise. A percentage is null where the mean size is within the margin. Agreement between methods doesn't show that they're right.", "quantities": [{"quantity": "the wurtzite phase's static permittivity along c", "methods_and_checks": [{"for": ["AlN", "Al0.67Sc0.33N"], "about": "DFT, for one domain at 0 K, from structures that the learned potential PET-MAD proposed. Each functional has its own relaxations. Against measurements, the static permittivity of stress-free cells in r²SCAN+rVV10 had errors of −35 to +15% (9 values) in AlN and its alloys."}, {"for": ["GaN"], "about": "DFT, for one domain at 0 K, from structures that the learned potential PET-MAD proposed. Each functional has its own relaxations. Against measurements, the static permittivity of stress-free cells in r²SCAN+rVV10 had errors of +0 to +1% (2 values) in GaN."}], "members": [{"member": "AlN", "note": "Its own record lists a doubt. The wurtzite phase's ions don't respond linearly to strains of ±0.5% in r²SCAN+rVV10, so its linear values may hold only for much smaller ones.", "r²SCAN+rVV10": 12.05, "r²SCAN": 12.15, "PBEsol": 10.61, "LDA": 10.13}, {"member": "GaN", "r²SCAN+rVV10": 11.41, "r²SCAN": 11.47, "PBEsol": 12.0, "LDA": 11.68}, {"member": "Al0.67Sc0.33N", "r²SCAN+rVV10": 15.5, "r²SCAN": 15.66, "PBEsol": 16.77, "LDA": 16.19}], "agreement": {"margin": 0.05, "all methods": {"on_each_member's_sign": {"agree": 3, "disagree": 0}, "on_each_pair's_order": {"agree": 2, "disagree": 1}}, "r²SCAN against r²SCAN+rVV10": {"on_each_member's_sign": {"agree": 3, "disagree": 0}, "on_each_pair's_order": {"agree": 3, "disagree": 0}, "mean_difference": 0.107, "mean_absolute_difference_as_percent_of_the_mean_size": 0.8, "mean_absolute_difference_in_changes_between_members_as_percent_of_their_mean_size": 2.4}, "PBEsol against r²SCAN+rVV10": {"on_each_member's_sign": {"agree": 3, "disagree": 0}, "on_each_pair's_order": {"agree": 2, "disagree": 1}, "mean_difference": 0.14, "mean_absolute_difference_as_percent_of_the_mean_size": 8.5, "mean_absolute_difference_in_changes_between_members_as_percent_of_their_mean_size": 66.3}, "LDA against r²SCAN+rVV10": {"on_each_member's_sign": {"agree": 3, "disagree": 0}, "on_each_pair's_order": {"agree": 2, "disagree": 1}, "mean_difference": -0.32, "mean_absolute_difference_as_percent_of_the_mean_size": 7.4, "mean_absolute_difference_in_changes_between_members_as_percent_of_their_mean_size": 63.8}}}, {"quantity": "the wurtzite phase's e33, in C/m²", "methods_and_checks": [{"for": ["AlN", "Al0.67Sc0.33N"], "about": "DFT, for one domain at 0 K, from structures that the learned potential PET-MAD proposed. Each functional has its own relaxations. Against measurements, the constants e of stress-free cells in r²SCAN+rVV10 had errors of −13 to +24% (14 values) in AlN and its alloys."}, {"for": ["GaN"], "about": "DFT, for one domain at 0 K, from structures that the learned potential PET-MAD proposed. Each functional has its own relaxations. This quantity wasn't checked against measurements in GaN."}], "members": [{"member": "AlN", "note": "Its own record lists a doubt. The wurtzite phase's ions don't respond linearly to strains of ±0.5% in r²SCAN+rVV10, so its linear values may hold only for much smaller ones.", "r²SCAN+rVV10": -0.86, "r²SCAN": -0.6, "PBEsol": 0.62, "LDA": 0.8}, {"member": "GaN", "r²SCAN+rVV10": -0.13, "r²SCAN": -0.17, "PBEsol": -0.16, "LDA": -0.21}, {"member": "Al0.67Sc0.33N", "r²SCAN+rVV10": 1.77, "r²SCAN": 1.62, "PBEsol": 1.92, "LDA": 2.13}], "agreement": {"margin": 0.015, "all methods": {"on_each_member's_sign": {"agree": 2, "disagree": 1}, "on_each_pair's_order": {"agree": 2, "disagree": 1}}, "r²SCAN against r²SCAN+rVV10": {"on_each_member's_sign": {"agree": 3, "disagree": 0}, "on_each_pair's_order": {"agree": 3, "disagree": 0}, "mean_difference": 0.0233, "mean_absolute_difference_as_percent_of_the_mean_size": 16.3, "mean_absolute_difference_in_changes_between_members_as_percent_of_their_mean_size": 15.6}, "PBEsol against r²SCAN+rVV10": {"on_each_member's_sign": {"agree": 2, "disagree": 1}, "on_each_pair's_order": {"agree": 2, "disagree": 1}, "mean_difference": 0.533, "mean_absolute_difference_as_percent_of_the_mean_size": 60.1, "mean_absolute_difference_in_changes_between_members_as_percent_of_their_mean_size": 57.4}, "LDA against r²SCAN+rVV10": {"on_each_member's_sign": {"agree": 2, "disagree": 1}, "on_each_pair's_order": {"agree": 2, "disagree": 1}, "mean_difference": 0.647, "mean_absolute_difference_as_percent_of_the_mean_size": 76.1, "mean_absolute_difference_in_changes_between_members_as_percent_of_their_mean_size": 66.2}}}, {"quantity": "the wurtzite phase's d33 with its plane clamped, in pm/V", "methods_and_checks": [{"for": ["AlN", "Al0.67Sc0.33N"], "about": "DFT, for one domain at 0 K, from structures that the learned potential PET-MAD proposed. Each functional has its own relaxations. Against measurements, the constants d of stress-free cells in r²SCAN+rVV10 had errors of −22 to +28% (9 values) in AlN and its alloys."}, {"for": ["GaN"], "about": "DFT, for one domain at 0 K, from structures that the learned potential PET-MAD proposed. Each functional has its own relaxations. This quantity wasn't checked against measurements in GaN."}], "members": [{"member": "AlN", "note": "Its own record lists a doubt. The wurtzite phase's ions don't respond linearly to strains of ±0.5% in r²SCAN+rVV10, so its linear values may hold only for much smaller ones.", "r²SCAN+rVV10": -2.59, "r²SCAN": -1.61, "PBEsol": 1.5, "LDA": 1.83}, {"member": "GaN", "r²SCAN+rVV10": -0.29, "r²SCAN": -0.38, "PBEsol": -0.38, "LDA": -0.48}, {"member": "Al0.67Sc0.33N", "r²SCAN+rVV10": 7.13, "r²SCAN": 6.56, "PBEsol": 8.57, "LDA": 9.16}], "agreement": {"margin": 0.05, "all methods": {"on_each_member's_sign": {"agree": 2, "disagree": 1}, "on_each_pair's_order": {"agree": 2, "disagree": 1}}, "r²SCAN against r²SCAN+rVV10": {"on_each_member's_sign": {"agree": 3, "disagree": 0}, "on_each_pair's_order": {"agree": 3, "disagree": 0}, "mean_difference": 0.107, "mean_absolute_difference_as_percent_of_the_mean_size": 16.4, "mean_absolute_difference_in_changes_between_members_as_percent_of_their_mean_size": 15.9}, "PBEsol against r²SCAN+rVV10": {"on_each_member's_sign": {"agree": 2, "disagree": 1}, "on_each_pair's_order": {"agree": 2, "disagree": 1}, "mean_difference": 1.81, "mean_absolute_difference_as_percent_of_the_mean_size": 56.1, "mean_absolute_difference_in_changes_between_members_as_percent_of_their_mean_size": 43.0}, "LDA against r²SCAN+rVV10": {"on_each_member's_sign": {"agree": 2, "disagree": 1}, "on_each_pair's_order": {"agree": 2, "disagree": 1}, "mean_difference": 2.09, "mean_absolute_difference_as_percent_of_the_mean_size": 66.3, "mean_absolute_difference_in_changes_between_members_as_percent_of_their_mean_size": 47.4}}}, {"quantity": "the wurtzite phase's thickness coupling kt², in %", "methods_and_checks": [{"for": ["AlN", "Al0.67Sc0.33N"], "about": "DFT, for one domain at 0 K, from structures that the learned potential PET-MAD proposed. Each functional has its own relaxations. Against measurements, the coupling of stress-free cells in r²SCAN+rVV10 had errors of −4 to +94% (7 values) in AlN and its alloys."}, {"for": ["GaN"], "about": "DFT, for one domain at 0 K, from structures that the learned potential PET-MAD proposed. Each functional has its own relaxations. This quantity wasn't checked against measurements in GaN."}], "members": [{"member": "AlN", "note": "Its own record lists a doubt. The wurtzite phase's ions don't respond linearly to strains of ±0.5% in r²SCAN+rVV10, so its linear values may hold only for much smaller ones.", "r²SCAN+rVV10": 2.0, "r²SCAN": 0.9, "PBEsol": 1.0, "LDA": 1.6}, {"member": "GaN", "r²SCAN+rVV10": 0.0, "r²SCAN": 0.1, "PBEsol": 0.1, "LDA": 0.1}, {"member": "Al0.67Sc0.33N", "r²SCAN+rVV10": 8.4, "r²SCAN": 7.1, "PBEsol": 10.0, "LDA": 12.0}], "agreement": {"margin": 0.15, "all methods": {"on_each_member's_sign": {"agree": 2, "disagree": 0, "too_close_to_tell": 1}, "on_each_pair's_order": {"agree": 3, "disagree": 0}}, "r²SCAN against r²SCAN+rVV10": {"on_each_member's_sign": {"agree": 2, "disagree": 0, "too_close_to_tell": 1}, "on_each_pair's_order": {"agree": 3, "disagree": 0}, "mean_difference": -0.767, "mean_absolute_difference_as_percent_of_the_mean_size": 24.0, "mean_absolute_difference_in_changes_between_members_as_percent_of_their_mean_size": 16.7}, "PBEsol against r²SCAN+rVV10": {"on_each_member's_sign": {"agree": 2, "disagree": 0, "too_close_to_tell": 1}, "on_each_pair's_order": {"agree": 3, "disagree": 0}, "mean_difference": 0.233, "mean_absolute_difference_as_percent_of_the_mean_size": 26.0, "mean_absolute_difference_in_changes_between_members_as_percent_of_their_mean_size": 31.0}, "LDA against r²SCAN+rVV10": {"on_each_member's_sign": {"agree": 2, "disagree": 0, "too_close_to_tell": 1}, "on_each_pair's_order": {"agree": 3, "disagree": 0}, "mean_difference": 1.1, "mean_absolute_difference_as_percent_of_the_mean_size": 39.4, "mean_absolute_difference_in_changes_between_members_as_percent_of_their_mean_size": 47.6}}}, {"quantity": "the wurtzite phase's C33, in GPa", "methods_and_checks": [{"for": ["AlN", "Al0.67Sc0.33N"], "about": "DFT, for one domain at 0 K, from structures that the learned potential PET-MAD proposed. Each functional has its own relaxations. Against measurements, the stiffness of stress-free cells in r²SCAN+rVV10 had errors of −16 to +14% (19 values) in AlN and its alloys."}, {"for": ["GaN"], "about": "DFT, for one domain at 0 K, from structures that the learned potential PET-MAD proposed. Each functional has its own relaxations. Against measurements, the stiffness of stress-free cells in r²SCAN+rVV10 had errors of −2 to +5% (5 values) in GaN."}], "members": [{"member": "AlN", "note": "Its own record lists a doubt. The wurtzite phase's ions don't respond linearly to strains of ±0.5% in r²SCAN+rVV10, so its linear values may hold only for much smaller ones.", "r²SCAN+rVV10": 333.0, "r²SCAN": 371.0, "PBEsol": 410.0, "LDA": 440.0}, {"member": "GaN", "r²SCAN+rVV10": 445.0, "r²SCAN": 441.0, "PBEsol": 420.0, "LDA": 439.0}, {"member": "Al0.67Sc0.33N", "r²SCAN+rVV10": 248.0, "r²SCAN": 247.0, "PBEsol": 225.0, "LDA": 232.0}], "agreement": {"margin": 1.5, "all methods": {"on_each_member's_sign": {"agree": 3, "disagree": 0}, "on_each_pair's_order": {"agree": 2, "disagree": 0, "too_close_to_tell": 1}}, "r²SCAN against r²SCAN+rVV10": {"on_each_member's_sign": {"agree": 3, "disagree": 0}, "on_each_pair's_order": {"agree": 3, "disagree": 0}, "mean_difference": 11.0, "mean_absolute_difference_as_percent_of_the_mean_size": 4.2, "mean_absolute_difference_in_changes_between_members_as_percent_of_their_mean_size": 21.3}, "PBEsol against r²SCAN+rVV10": {"on_each_member's_sign": {"agree": 3, "disagree": 0}, "on_each_pair's_order": {"agree": 3, "disagree": 0}, "mean_difference": 9.67, "mean_absolute_difference_as_percent_of_the_mean_size": 12.2, "mean_absolute_difference_in_changes_between_members_as_percent_of_their_mean_size": 51.8}, "LDA against r²SCAN+rVV10": {"on_each_member's_sign": {"agree": 3, "disagree": 0}, "on_each_pair's_order": {"agree": 2, "disagree": 0, "too_close_to_tell": 1}, "mean_difference": 28.3, "mean_absolute_difference_as_percent_of_the_mean_size": 12.6, "mean_absolute_difference_in_changes_between_members_as_percent_of_their_mean_size": 62.4}}}]}